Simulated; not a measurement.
{"formula": "Ba3Ag2Zn4", "space_group": "C2/m", "property": "orbital make-up of the electronic states", "method": {"name": "r²SCAN, with Löwdin's projections of the states", "program": "our DFT code", "known_error": "In our tests on 61 crystals, our DFT code and VASP agreed within 0.05 eV on a centre and 1 point on a share nine times in ten, but another choice of orbitals often changes a share by 10 to 60% of itself, and typically moves a centre by 0.1 eV, or by 0.3 for an early metal's d and 0.7 for a metal's p."}, "notes": ["Our DFT code projects the states on free atoms' orbitals, made orthogonal by Löwdin's method, and our own script averages over energy, so counts and shares are approximate.", "A shell's centre is the mean energy of the middle 80% of its filled states, over all its element's atoms, and its marks are the means around their 10% and 90% points. Its count includes its share of the bonds, so a formally empty shell has one too.", "In our tests against measurement (in arXiv:1505.05245 and arXiv:2007.11150), r²SCAN put the d states of Zn and Cd 1.6 to 3.2 eV too high.", "Energies are from the Fermi level, and states are counted down to −12 eV, or −17 for Ba 5p and Zn 3d. A shell may have gaps between its marks, so its centre is a mean and needn't be a level. Weight in a distant band can pull a mark far out, and the centre too.", "Densities of states are of both spins, and are converged to about 5%, except beside narrow peaks and in dips. Those at the Fermi level are averaged over about 0.1 eV, so beside a steep edge they take in its tail.", "The empty d shell of Ba is projected on for the shares, and not for the counts.", "The d shell of Ba is wide enough to take in part of the neighbours' states, so its weight at the Fermi level can be too high.", "These states are calculated without spin–orbit coupling, which would split Ba 5p."], "caution": "Some of these results are doubtful; see the notes after them.", "structure": {"cell": {"a": 12.188, "b": 4.69, "c": 9.243, "beta": 101.76}, "sites": [["Ba", "2a", 0, 0, 0], ["Ba", "4i", 0.3311, 0, 0.333], ["Ag", "4i", 0.3891, 0, 0.7234], ["Zn", "4i", 0.052, 0, 0.3895], ["Zn", "4i", 0.2739, 0, 0.9486]], "relaxed_in": "r²SCAN", "starting_structure": "a calculated one from the Alexandria database"}, "values": {"filled_shells": {"Ba 5p": {"electrons_per_atom": 6.0, "centre_eV": -14.06, "lower_mark_eV": -14.2, "upper_mark_eV": -13.9}, "Ag 4d": {"electrons_per_atom": 9.9, "centre_eV": -5.03, "lower_mark_eV": -5.5, "upper_mark_eV": -4.6}, "Zn 3d": {"electrons_per_atom": 10.0, "centre_eV": -7.45, "lower_mark_eV": -7.7, "upper_mark_eV": -7.2}}, "states_at_the_fermi_level_per_eV_per_atom": 0.63, "mean_states_per_eV_per_atom_in_ranges_from_the_fermi_level": {"−1.5 to 0 eV": 0.42, "−0.3 to 0 eV": 0.67, "0 to 0.3 eV": 0.67, "0 to 1.5 eV": 0.84}, "shares_at_the_fermi_level_percent": {"Ba 5d": 48, "Ag 4d": 1, "the rest": 51}, "states_at_the_fermi_level_per_eV_per_atom_of_its_element": {"Ba 5d": 0.9, "Ag 4d": 0.025, "Zn 3d": 0.004}}, "ground_state": {"method": "r²SCAN", "program": "our DFT code", "energy_above_hull_meV_per_atom": 27, "magnetic_order": "none"}, "notes_on_the_results": {"notes": ["Within 1.5 eV of the Fermi level the density of states, per eV and atom and averaged over about 0.1 eV, is highest (1.15) at +0.75 eV. It stays above half of that from −0.42 to +1.33 eV. Within 1.5 eV of the Fermi level it is lowest (0.23) at −1.10 eV.", "The rest of the states lies in shells that aren't named, such as most elements' outer s, or in no orbital, as between the atoms. At the Fermi level it is so large that the named shells are a poor description. Most metals' empty p shells aren't projected on, so their neighbours' counts and shares take in part of that weight."]}, "run_times": {"this_property": ["Our DFT code, r²SCAN single point with density of states, 2 runs (9 atoms, 256 k-points, 1,800-point k-mesh for the density of states): 49 to 52 s each on 16 vCPUs (AMD EPYC).", "Of these, the runs added for the analysis of the shells (methods run: r²SCAN) used 13 vCPU-minutes.", "Of these, the runs added for the analysis of the Fermi level (methods run: r²SCAN) used 14 vCPU-minutes.", "A calculation may also rest on runs that weren't added for it."]}}